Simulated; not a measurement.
{"formula": "CsLiCl2F8", "space_group": "C2/m", "property": "band gap", "method": {"name": "HSE06, without phonons or spin–orbit coupling, but for the values that name the coupling", "program": "dft"}, "notes": ["HSE06's band edges were sought on its k-mesh, at points where the ground state's bands lie at or near their edges, and where its own levels pointed to a narrower gap. So a place that symmetry doesn't fix is usually taken from those bands, and is only rough.", "Coordinates of k are in the reciprocal axes of the conventional cell."], "values": {"band_gap_eV": 5.23, "gap_type": "indirect", "valence_top_at": "zone-boundary point k = (0, 0, 0.5)", "conduction_bottom_at": "near k = (0.03, 0.5, −0.5)", "least_direct_gap_eV": 5.3, "least_direct_gap_at": "near k = (0.01, 0.48, −0.5)", "band_gap_with_spin_orbit_eV": 5.22}, "structure": {"cell": {"a": 7.177, "b": 6.223, "c": 8.837, "beta": 93.64}, "sites": [["Cs", "2a", 0, 0, 0], ["Li", "2c", 0, 0, 0.5], ["Cl", "4i", 0.445, 0, 0.694], ["F", "4i", 0.2733, 0, 0.5371], ["F", "4i", 0.3899, 0, 0.1401], ["F", "8j", 0.0505, 0.208, 0.3106]], "relaxed_in": "r²SCAN", "starting_structure": "a calculated one from the Alexandria database"}, "ground_state": {"method": "r²SCAN", "program": "dft", "energy_above_hull_meV_per_atom": 44, "band_gap_eV": 3.73, "magnetic_order": "none"}, "notes_on_the_results": {"notes": ["The gap with spin–orbit coupling is HSE06's, less the 0.01 eV that the coupling takes from the gap in r²SCAN on this structure."], "on_the_method": {"known_error": "In our tests on ten ionic halides to which it gave 4 to 6 eV, HSE06 was 1.1 to 2.6 eV narrower than the measured band gap."}}, "run_times": {"this_property": ["HSE06 single point with band energies (12 atoms, 30 k-points, bands at 8 k-points): 15 s on 16 vCPUs (Intel Xeon).", "r²SCAN+SOC single point with band energies (12 atoms, 48 k-points, with a search for the band edges over many further k-points): 11 s on 16 vCPUs (Intel Xeon).", "Together these used 6.9 vCPU-minutes.", "Of these, the runs added for a study of the band edges with spin–orbit coupling (methods run: r²SCAN+SOC) used 2.9 vCPU-minutes.", "A calculation may also rest on runs that weren't added for it."]}}